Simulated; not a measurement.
{"formula": "TiSnS2", "space_group": "P6_3/mmc", "property": "magnetic ground state among collinear orders", "method": {"name": "r²SCAN", "program": "dft", "known_error": "On metals with no moment on V to Ni or in an f shell in our tests, it told rightly whether a magnet has a net moment or is an antiferromagnet in 4 of 7, gave moments to 7 of 18 that have no magnetic order, and made weak magnets' moments several times too large. Its competing phases and elements may have used any of our builds. Put on one zero, their energies agreed within 0.13 meV per atom in nine of ten, but about one magnetic run in fifty ended in another state."}, "notes": ["The moments are spins alone, and a site's is that within a sphere whose radius is about 0.4 of its atom's shortest bond.", "The values with spin–orbit coupling rest on a further run, with no atom moved and the spins started along c. All the others leave it out.", "The polarisation is averaged over about 0.1 eV.", "Without a U, r²SCAN can turn an insulating sulfide or selenide with moments into a metal, as r²SCAN did GaV₄S₈ in our tests, though most such metals had no gap in HSE06 either.", "r²SCAN can give a metal moments that are too large, or that the real one lacks, and can choose the wrong order."], "caution": "Some of these results are doubtful; see the notes after them.", "values": {"magnetic_order": "ferromagnetic", "kind_of_order_is_decided_in_this_method": false, "net_moment_μB_per_formula_unit": 0.76, "magnetisation_T": 0.11, "site_moments_μB": {"Ti": 0.54}, "spin_polarisation_at_fermi_level_percent": 55, "with_spin_orbit": {"sizes_of_spin_moments_μB": {"Ti": 0.57}, "net_spin_moment_μB_per_formula_unit": 0.79}, "without_it_on_the_same_k_points": {"sizes_of_spin_moments_μB": {"Ti": 0.57}, "net_spin_moment_μB_per_formula_unit": 0.79}, "list_of_orders": [{"order": "parallel spins", "energy_meV_per_magnetic_atom": 0}, {"order": "spins opposed in none of the Ti–Ti pairs at 3.37 Å and half at 8.76 Å", "energy_meV_per_magnetic_atom": 3.2}, {"order": "spins opposed in none of the Ti–Ti pairs at 3.37 Å and all at 8.76 Å", "energy_meV_per_magnetic_atom": 5.6}, {"order": "spins opposed in 1/3 of the Ti–Ti pairs at 3.37 Å and 1/6 at 8.76 Å (0.2 to 0.5 μB on Ti)", "energy_meV_per_magnetic_atom": 33}]}, "structure": {"cell": {"a": 3.374, "c": 17.075}, "sites": [["Ti", "2c", "1/3", "2/3", 0.25], ["Sn", "2a", 0, 0, 0], ["S", "4e", 0, 0, 0.1634]], "relaxed_in": "r²SCAN", "starting_structure": "a calculated one from the Alexandria database"}, "ground_state": {"method": "r²SCAN", "program": "dft", "energy_above_hull_meV_per_atom": 59}, "notes_on_the_results": {"notes": ["By their coarse meshes of k-points, the list's energies can be several meV off.", "Another structure of this formula, one from Alexandria in space group R-3m, lies 25 meV per atom below the crystal.", "The magnetic order is undecided, since the lowest states are too close to rank with confidence. One of them has opposed spins and no net moment, and the values are for another.", "This is the lowest state found from nine collinear starts. The list's distances and energies, per Ti, are from rougher runs with fewer k-points, on the structure relaxed from parallel spins. With the two compared states relaxed and with the full k-points, the best other state lies 1.5 meV per Ti higher. The list leaves out further states, from +58 up."]}}